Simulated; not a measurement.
{"material": "Fd-3m LaPt₂(111) on Fm-3m Pt(111)", "family": "joints between two conductors", "design": {"substrate": "Pt", "film": "LaPt2", "fit": 1}, "method": "One abrupt interface between two stoichiometric slabs in vacuum, at 0 K, with the film strained to the substrate. Indices are on the axes of each space group's standard setting. Each crystal was relaxed beforehand in r²SCAN+rVV10 in VASP. The learned potential PET-MAD ranked its faces and endings, and with D3 chose the arrangement, and but for magnetic metals and some other magnets set the film's thinning and inner displacements and each slab's far face, which DFT holds as they are. r²SCAN+rVV10 in our DFT code (PAW, 480 eV, dipole correction) relaxed up to 6 Å on each side of the interface, and the same atoms of each slab alone, for up to three pairs of endings. The values are those of the pair with the highest work of separation less the cost of its two cuts, which is the potential's less what the bare slabs gain in DFT.", "check_against_measurements": {"summary": "The works were compared with published values for 30 pairs. The 6 pairs of solid elements, whose values rest on estimated surface energies, were 0.27 J/m² off (root mean square), but the 24 of a metal on a carbide, nitride or boride, mostly measured as liquid drops and then raised by 28% (the median by which the solid metals' calculated surface energies exceed their liquids' measured surface tensions), were 1.3 J/m² too high on average, and their differences hardly beat predicting none (1.15 against 1.26 J/m²). The work functions of 41 faces, nearly all of elements, were 0.31 eV off, and 0.11 eV too low on average. Works between other compounds, and the distance, are unchecked. About a fifth of the library was added after this comparison: most of its magnets, ordered alloys and semimetals, every crystal of over 24 atoms, and those with Pr, Nd or a noble gas.", "properties": {"work of separation": {"bar": "missed, with an error in a change of 1.18 J/m², against a bar of 0.45 and 1.44 for predicting no change", "least_change_taken_as_resolved": "1.45 J/m²"}, "contact potential": {"bar": "missed, with an error in a change of 0.41 eV, against a bar of 0.30 and 0.82 for predicting no change", "least_change_taken_as_resolved": "0.45 eV"}}}, "warnings": ["Nothing tests whether the two crystals would react, or whether this interface could be grown. Other faces, endings or oxygen contents can give very different values."], "substrate": {"formula": "Pt", "space_group": "Fm-3m", "lattice_lengths_A": [3.935, 3.935, 3.935], "face": "(111)", "cells_in_the_ending": 1, "outer_planes_before_relaxing": "Pt, Pt at 2.3 Å", "bare_work_function_eV": 5.86}, "film": {"formula": "LaPt2", "space_group": "Fd-3m", "lattice_lengths_A": [7.801, 7.801, 7.801], "face": "(111)", "cells_in_the_ending": 1, "outer_planes_before_relaxing": "La, Pt at 0.6 Å, La at 1.1 Å, Pt₃ at 2.8 Å", "note": "The lattice lengths are the unstrained crystal's, and the bare levels the strained film's.", "bare_work_function_eV": 3.46}, "fit": "1 cell of LaPt₂(111) on 4 of Pt(111), with [01-1] along [10-1], in 26.8 Å² and 42 atoms; the film is strained by +0.9% and +0.9% in the plane and −0.7% along its normal", "values": {"work_of_separation_J_per_m2": 4.16, "shortest_distance_across_A": 2.57, "contact_potential_eV": -2.4}, "standard_errors": {}, "definitions": {"work_of_separation_J_per_m2": "The energy to part the interface into two relaxed slabs, with the film still strained.", "shortest_distance_across_A": "The shortest distance between an atom of the substrate and one of the film.", "contact_potential_eV": "The film's work function less the substrate's, on the bare faces that join."}, "search": ["the learned potential PET-MAD, with D3's dispersion, relaxed 48 placings of 3 pairs of endings, and has a work of separation of 4.23 J/m² for this one", "LaPt₂ ends, before relaxing and in one cell of its face, in La, Pt at 0.6 Å, La at 1.1 Å, Pt₃ at 2.8 Å"], "other_endings": ["in the same DFT with LaPt₂ ending in Pt, La at 0.6 Å, Pt₃ at 2.3 Å, which ranks 0.28 J/m² behind: contact potential −1.97 eV and work of separation 3.82 J/m² (its joined cell's furthest atom, of La, moved 0.17 Å)", "in the same DFT with LaPt₂ ending in La, Pt₃ at 1.7 Å, which ranks 1.32 J/m² behind: contact potential −3.49 eV and work of separation 2.76 J/m² (its joined cell's furthest atom, of Pt, moved 0.13 Å)"], "bonding": "shortest distance across 2.57 Å (La–Pt, the film's atom first); contacts within 1.17 times their covalent radii and 0.7 Å of both atoms' shortest: La–Pt 14.9 per nm² at 2.57–3.11 Å, Pt–Pt 11.2 per nm² at 2.77–2.78 Å", "structure": {"cell_A": [[5.566, 0.0, 0.0], [-2.783, 4.82, 0.0], [0.0, 0.0, 38.4]], "symbols": "Pt Pt Pt Pt Pt Pt Pt Pt Pt Pt Pt Pt Pt Pt Pt Pt Pt Pt Pt Pt Pt Pt Pt Pt Pt Pt Pt La Pt La Pt Pt Pt La Pt La Pt Pt Pt La Pt La", "substrate_atoms": 24, "positions_from_the_learned_potential_A": [[1.39, 0.81, 6.73], [0.0, 1.61, 9.02], [2.78, -0.0, 11.27], [1.4, 0.8, 13.52], [0.04, 1.59, 15.77], [-2.77, 4.82, 18.38], [0.0, 3.22, 6.73], [-1.39, 4.02, 9.02], [1.39, 2.41, 11.27], [0.02, 3.22, 13.53], [-1.38, 4.05, 15.77], [-1.38, 2.41, 17.81], [4.18, 0.81, 6.73], [2.78, 1.61, 9.02], [5.57, -0.0, 11.27], [4.18, 0.79, 13.53], [2.76, 1.59, 15.77], [0.02, 4.82, 18.38], [2.78, 3.22, 6.73], [1.39, 4.02, 9.02], [4.17, 2.41, 11.27], [2.78, 3.22, 13.53], [1.4, 4.01, 16.0], [1.41, 2.41, 18.37], [1.43, 2.38, 31.67], [2.79, 0.02, 31.67], [0.06, 0.02, 31.67], [-1.36, 2.41, 30.68], [1.43, 4.01, 29.51], [1.43, 0.8, 29.04], [4.22, 0.81, 27.34], [2.82, 3.21, 27.34], [0.04, 3.21, 27.33], [1.43, 0.8, 25.65], [-1.36, 2.41, 25.13], [1.43, 4.02, 24.53], [-1.36, 4.04, 22.92], [0.05, 1.6, 22.92], [2.8, 1.6, 22.92], [1.42, 4.02, 21.04], [1.42, 0.81, 20.64], [-1.36, 2.41, 20.36]], "relaxed_positions_A": [[1.39, 0.81, 6.73], [0.0, 1.61, 9.02], [2.78, 0.0, 11.27], [1.39, 0.81, 13.51], [0.03, 1.59, 15.75], [-2.77, 4.82, 18.36], [0.0, 3.22, 6.73], [-1.39, 4.02, 9.02], [1.39, 2.41, 11.27], [0.0, 3.23, 13.53], [-1.4, 4.07, 15.76], [-1.39, 2.41, 17.78], [4.18, 0.81, 6.73], [2.78, 1.61, 9.02], [5.57, 0.0, 11.27], [4.16, 0.8, 13.53], [2.74, 1.59, 15.76], [0.02, 4.82, 18.36], [2.78, 3.22, 6.73], [1.39, 4.02, 9.02], [4.17, 2.41, 11.27], [2.76, 3.23, 13.53], [1.39, 4.03, 15.97], [1.4, 2.41, 18.35], [1.41, 2.39, 31.66], [2.77, 0.02, 31.66], [0.04, 0.02, 31.66], [-1.37, 2.41, 30.67], [1.41, 4.02, 29.51], [1.41, 0.8, 29.03], [4.2, 0.81, 27.33], [2.8, 3.22, 27.33], [0.02, 3.22, 27.33], [1.42, 0.81, 25.64], [-1.37, 2.41, 25.13], [1.43, 4.02, 24.52], [-1.36, 4.04, 22.93], [0.04, 1.6, 22.93], [2.79, 1.6, 22.93], [1.41, 4.02, 21.02], [1.41, 0.81, 20.62], [-1.36, 2.41, 20.35]], "largest_force_eV_per_A": 0.026}, "run_times": ["structure search with the learned potential PET-MAD and D3 (42 atoms): 107 s on 16 vCPUs (AMD EPYC).", "r²SCAN+rVV10 relaxation of a slab in our DFT code, 5 runs (18 to 42 atoms): 33 to 218 s each on 16 vCPUs (AMD EPYC, Intel Xeon).", "r²SCAN+rVV10 single point of a slab in our DFT code, 5 runs (18 to 42 atoms): 32 to 155 s each on 16 vCPUs (AMD EPYC, Intel Xeon).", "r²SCAN+rVV10 relaxation of a slab in our DFT code, 2 runs (18 atoms): 63 to 82 s each on 16 vCPUs (AMD EPYC, Intel Xeon).", "r²SCAN+rVV10 single point of a slab in our DFT code, 2 runs (18 atoms): 154 to 182 s each on 16 vCPUs (Intel Xeon)."]}